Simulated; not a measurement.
{"formula": "KPd2O3", "space_group": "R-3m", "property": "electric field gradients and quadrupole couplings", "method": {"name": "r²SCAN", "program": "dft", "known_error": "In our tests on 74 crystals, 83 quadrupole couplings of various elements lay typically 10% from the measured ones, and within 25% four times in five, though small ones can be far off."}, "notes": ["The gradients are for atoms at rest. Vzz is the tensor's principal value of largest size. A coupling is the size of eQVzz/h, for the isotope's tabulated quadrupole moment Q (Stone, IAEA, INDC(NDS)-0833, 2021). A site's number counts its element's sites in the structure's order."], "caution": "Some of these results are doubtful; see the notes after them.", "values": {"sites": {"K": {"Vzz_1e21_V_per_m2": -3.51, "asymmetry": 0.0, "Vzz_axis": "along c", "isotope": "39K", "quadrupole_coupling_size_MHz": 5.11, "highest_NQR_line_MHz": 2.56}, "Pd1": {"Vzz_1e21_V_per_m2": null}, "Pd2": {"Vzz_1e21_V_per_m2": null}, "O": {"Vzz_1e21_V_per_m2": 4.66, "asymmetry": 0.93, "isotope": "17O", "quadrupole_coupling_size_MHz": 2.89, "highest_NQR_line_MHz": 0.772}}}, "structure": {"cell": {"a": 6.127, "c": 18.382}, "sites": [["K", "6c", 0, 0, 0.1706], ["Pd", "3a", 0, 0, 0], ["Pd", "9e", 0.5, 0, 0], ["O", "18h", 0.1668, 0.8332, 0.7213]], "relaxed_in": "r²SCAN", "starting_structure": "a measured one from the Crystallography Open Database"}, "ground_state": {"method": "r²SCAN", "program": "dft", "energy_above_hull_meV_per_atom": 0, "magnetic_order": "none"}, "notes_on_the_results": {"notes": ["In 10²¹ V/m², Vzz comes out as +1.24 (asymmetry 0.00) at Pd1 and −17.1 (asymmetry 0.31) at Pd2. That isn't given as a value, since it's what is left of large parts that cancel, on which our codes have disagreed.", "Where the asymmetry is near 1, Vzz's sign and axis say little.", "The remaining notes are on the crystal's structure and ground state.", "In our tests on compounds of Rh, Ir, Pd, Pt or Au with oxygen or a halogen, so narrow a gap in r²SCAN was typically 45 to 65% narrower than HSE06's, which may itself be too wide."]}, "run_times": {"this_property": ["r²SCAN single point with electric field gradients (12 atoms, 200 k-points): 10 s on 4 vCPUs (AMD EPYC)."]}}